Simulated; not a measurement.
{"formula": "Sn7GeO16", "space_group": "Immm", "property": "point defect", "of": {"defect": "Ge on Sn's site", "site": ["Sn", "2a", 0, 0, 0]}, "method": {"name": "r²SCAN supercell at one k-point, searched from several starting structures in PBEsol, corrected for its size, and set against HSE06's band edges", "program": "VASP 6.6.1, with our DFT code for the band edges and the permittivity, and pydefect 0.10.1 for the correction", "known_error": "This sort of defect wasn't checked systematically, but donors' levels deeper than 0.1 eV were 0.4 eV from measured ones on average, and anion vacancies' 0.6 eV; formation energies were 0.5 eV off for Schottky and Frenkel pairs, nearly all in halides, and a like calculation of neutral oxygen vacancies was 0.8 eV off."}, "notes": ["O₂ is taken as no richer than at 1000 K and 1 bar, and all else is at 0 K.", "An electron that might trap itself beside it wasn't sought. Only the nearest neighbours are listed, so longer bonds may be left out. HSE06 often makes so wide a gap too narrow, by a few tenths of an eV or, in the widest, by over 2 eV, so levels may lie further from one edge or both than is given, and one just inside the true gap may be missed. The edges' error also passes into the formation energies of charged states, and of those with a shallow or localised carrier.", "The remaining notes are on the crystal's structure and ground state.", "The gap of an oxide of Zn, Cd, In or tetravalent Sn in r²SCAN is often half the real one."], "caution": "Some of these results are doubtful; see the notes after them.", "structure": {"cell": {"a": 6.671, "b": 6.682, "c": 12.634}, "sites": [["Sn", "2a", 0, 0, 0], ["Sn", "4i", 0, 0, 0.2544], ["Sn", "4j", 0.5, 0, 0.1233], ["Sn", "4j", 0.5, 0, 0.3765], ["Ge", "2c", 0.5, 0.5, 0], ["O", "4e", 0.3035, 0, 0], ["O", "4f", 0.2051, 0.5, 0], ["O", "8l", 0, 0.1872, 0.3849], ["O", "8l", 0, 0.1944, 0.1268], ["O", "8m", 0.3064, 0, 0.2491]], "relaxed_in": "r²SCAN", "starting_structure": "an ordered model of a disordered alloy, made by putting other elements into a structure from the Materials Project or the Crystallography Open Database and relaxing it with the learned potential PET-OMat"}, "values": {"host_band_gap_eV": 2.84, "stable_charges": [0], "transition_levels": [], "formation_energy_with_fermi_level_at_valence_band_top_eV": {"0": 0.18}, "formation_energy_with_fermi_level_in_mid_gap_eV": 0.18, "growth_for_these_energies": {"favours_the_defect": "most", "chemical_potentials_from_elements_at_0_K_eV": {"Ge": -3.25, "Sn": -3.41}, "in_equilibrium_with": ["the phases into which the crystal would decompose, in its place", "solid GeO₂ from the Materials Project"]}}, "ground_state": {"method": "r²SCAN", "program": "our DFT code", "energy_above_hull_meV_per_atom": 20, "magnetic_order": "none"}, "notes_on_the_results": {"notes": ["Charges from +2 to −2 were calculated, in a supercell of 120 atoms whose images lie 12.3 Å apart. There, at one mean-value k-point, away from Γ, VASP relaxed 17 defect structures with PBEsol, and then, with r²SCAN, the best at each charge that the defect held. A relaxation stops, often at its first step in the second functional, once it is predicted to gain under 4 meV more in the first or 8 meV in the second, and that gain is counted. One that runs out of steps may have up to 50 meV left. The size correction (after Kumagai and Oba) uses a static permittivity of 9.9 to 13.1 by axis. Of three sites it is on the one that is lowest at a charge of 0, by 0.10 and 0.15 eV in PBEsol. Its other charges were started only there, and on another site its levels may differ. Of the four sites that Sn has, only three were calculated.", "Aligned by the mean electrostatic potential, HSE06's valence-band top lies 0.90 eV below r²SCAN's, and its conduction-band bottom 0.17 eV above r²SCAN's, whose gap is 1.76 eV with the supercell's settings. These values leave out spin–orbit coupling, which hardly changes the ground state's gap. Unless it is said below, a deep level stays put while those edges move, so its depth changes by that edge's shift.", "At a charge of 0, it has 6 O at 1.93 Å, where Sn had 6 O at 2.02 to 2.06 Å. At a charge of +1 the defect has the localised hole. 74% of its orbital is on one O. The O's bond to Ge, of 1.92 Å, lengthens by 0.11 Å, and its 2 bonds to Sn, of 2.06 Å, lengthen by 0.11 Å.", "These energies put the crystal 20 meV per atom above its competing phases of other formulas, which is within the functional's error, so it is taken as level with them, which narrows the chemical potentials' range or fixes them.", "The following capture's numbers are only for information, and aren't settled, since the energy of one of its two charges isn't. At a charge of +1 the defect can capture an electron from the conduction-band bottom, which frees 2.45 eV. The atoms then move, by 2.3 amu^½ Å in mass-weighted distance, and give 0.99 eV to phonons, so the emission peaks at 1.46 eV. Of that relaxation, 0.27 eV is the correction for the cell's size, mostly for the ions' polarisation beyond it. The motion and its forces are only those within the cell. By the forces that set off that motion, the phonons' mean energy is 57 meV, and so the Huang–Rhys factor is 17. That makes the band 0.56 eV wide at half its height in the cold, and 0.63 eV at 300 K. The two states' parabolas cross 0.53 eV up, which is the classical barrier to capture without light. Any error in HSE06's gap passes into these energies.", "A hole traps itself beside it by 0.39 eV, and in the perfect crystal by 0.26 eV, so the defect hardly binds it, and the energy and levels at a charge of +1 aren't counted.", "These numbers aren't settled, and are only for information. With the Fermi level at the valence-band top, the formation energy came out at 0.60 eV at a charge of +2 and −0.21 eV at +1. A localised carrier's energy is from an orbital of the distorted cell without it, and moves with its band edge from r²SCAN to HSE06. Counted from the valence-band top, the runs put the level (+1/0) at 0.39 eV."]}, "run_times": {"this_property": ["Our DFT code, r²SCAN single point (24 atoms, 32 k-points): 11 s on 4 vCPUs (AMD EPYC).", "Our DFT code, HSE06 single point (24 atoms, 32 k-points): 51 s on 16 vCPUs (AMD EPYC).", "Our DFT code, r²SCAN single point with band energies (24 atoms, 75 k-points, bands at 4 k-points): 14 s on 4 vCPUs (AMD EPYC).", "Our DFT code, r²SCAN DFPT Γ-point phonons, permittivity and Born charges with their ground state (24 atoms, 72 k-points, further k-points of its own for the field's response): 2.2 min on 16 vCPUs (AMD EPYC).", "pydefect, finite-size charge corrections, 17 runs: 2 to 4 s each on 4 vCPUs, summing to 46 s.", "Its runs, timed or not, include those on the perfect crystal, and any on an element, but not those behind its hull of competing phases."]}}